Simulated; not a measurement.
{"formula": "C26H22Ag2F14O4S2", "space_group": "P-1", "property": "band gap", "method": {"name": "HSE06, without phonons or spin–orbit coupling, but for the values that name the coupling", "program": "dft", "known_error": "In our tests on crystals other than halides to which it gave 4 to 6 eV, HSE06 missed 14 measured band gaps by 0.4 eV on average, nearly always too narrow, and 28 edges of absorption by as much, either way."}, "notes": ["HSE06's band edges were sought on its k-mesh, at points where the ground state's bands lie at or near their edges, and where its own levels pointed to a narrower gap. So a place that symmetry doesn't fix is usually taken from those bands, and is only rough.", "Coordinates of k are in the reciprocal axes of the conventional cell."], "values": {"band_gap_eV": 4.3, "gap_type": "indirect, but nearly direct", "valence_top_at": "zone-boundary point k = (0, 0.5, 0)", "conduction_bottom_at": "near k = (0.07, −0.26, 0.41)", "least_direct_gap_eV": 4.33, "least_direct_gap_at": "zone-boundary point k = (0, 0.5, 0)", "band_gap_with_spin_orbit_eV": 4.29}, "structure": {"cell": {"a": 4.825, "b": 11.876, "c": 13.113, "alpha": 96.92, "beta": 88.45, "gamma": 97.9}, "sites": [["Ag", "2i", 0.254, 0.0495, 0.4478], ["H", "2i", 0.0017, 0.6746, 0.5715], ["H", "2i", 0.0491, 0.314, 0.0795], ["H", "2i", 0.1, 0.2866, 0.2609], ["H", "2i", 0.1542, 0.7324, 0.4616], ["H", "2i", 0.2008, 0.4891, 0.5414], ["H", "2i", 0.3375, 0.7998, 0.0237], ["H", "2i", 0.3057, 0.5305, 0.4205], ["H", "2i", 0.3233, 0.0599, 0.0561], ["H", "2i", 0.3823, 0.2998, 0.4908], ["H", "2i", 0.3688, 0.0328, 0.2382], ["H", "2i", 0.4939, 0.6576, 0.6291], ["C", "2i", 0.0728, 0.7619, 0.7832], ["C", "2i", 0.1009, 0.747, 0.8857], ["C", "2i", 0.1298, 0.153, 0.6732], ["C", "2i", 0.2235, 0.2266, 0.7759], ["C", "2i", 0.1916, 0.7201, 0.5411], ["C", "2i", 0.3172, 0.8113, 0.9438], ["C", "2i", 0.266, 0.8406, 0.7387], ["C", "2i", 0.3648, 0.3485, 0.7605], ["C", "2i", 0.3888, 0.4363, 0.8585], ["C", "2i", 0.375, 0.5324, 0.4997], ["C", "2i", 0.4395, 0.6562, 0.5482], ["C", "2i", 0.5067, 0.8904, 0.8992], ["C", "2i", 0.4827, 0.9055, 0.7965], ["O", "2i", 0.1098, 0.9009, 0.327], ["O", "2i", 0.3137, 0.1561, 0.6043], ["S", "2i", 0.2372, 0.8643, 0.608], ["F", "2i", 0.005, 0.2373, 0.8415], ["F", "2i", 0.1398, 0.4628, 0.8911], ["F", "2i", 0.2127, 0.391, 0.6921], ["F", "2i", 0.4081, 0.173, 0.8218], ["F", "2i", 0.3745, 0.6552, 0.2774], ["F", "2i", 0.5094, 0.3943, 0.9336], ["F", "2i", 0.5482, 0.5322, 0.8371]], "relaxed_in": "r²SCAN+rVV10", "starting_structure": "a measured one from the Crystallography Open Database"}, "ground_state": {"method": "r²SCAN+rVV10", "program": "dft", "energy_above_hull_meV_per_atom": 276, "band_gap_eV": 3.38, "magnetic_order": "none"}, "notes_on_the_results": {"notes": ["At their nearest, the two edges' k-points lie 0.27 Å⁻¹ apart.", "The gap with spin–orbit coupling is HSE06's, less the 0.01 eV that the coupling takes from the gap in r²SCAN on this structure.", "The remaining notes are on the crystal's structure and ground state.", "Its volume ends 6% smaller than in the measured structure from which it began. The calculation leaves out thermal and zero-point expansion."]}, "run_times": {"this_property": ["HSE06 single point with band energies (70 atoms, 8 k-points, bands at 6 k-points): 42 s on 32 vCPUs (AMD EPYC).", "r²SCAN single point, 2 runs (70 atoms): 14 s (16 k-points) and 25 s (64 k-points) on 16 vCPUs (AMD EPYC).", "r²SCAN single point with band energies, 2 runs (70 atoms, 16 k-points): 33 s (bands at 38 k-points) and 44 s (bands at 98 k-points) on 16 vCPUs (AMD EPYC).", "r²SCAN+SOC single point with band energies (70 atoms, 16 k-points, with a search for the band edges over many further k-points): 39 s on 16 vCPUs (AMD EPYC).", "Together these used 64 vCPU-minutes.", "Of these, the runs added for a study of the band edges with spin–orbit coupling (methods run: r²SCAN, r²SCAN+SOC) used 41 vCPU-minutes.", "A calculation may also rest on runs that weren't added for it."]}}